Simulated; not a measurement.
{"formula": "TlDySe2", "space_group": "R-3m", "property": "point defect", "of": {"defect": "Zr on Dy's site"}, "method": {"name": "DD-RSH-CAM supercell at one k-point, with the atoms held where r²SCAN+rVV10 left them after a search in PBEsol, and corrected for its size", "program": "VASP 6.6.1, with our DFT code for the band gap and the permittivities, our DFT code for the step to the valence-band top, and pydefect 0.10.1 for the correction", "known_error": "Seventeen donors' levels were 0.19 eV from measured ones on average, but the six deeper than 0.1 eV were 0.4 off and the worst 1.7. Any check of this hybrid's levels against measurement, here or in the notes, used r²SCAN's step from the supercell's highest filled level to the valence-band top. None was repeated with the hybrid's own step, which is used here. That step is calculated in our DFT code, and is taken to be the same in VASP."}, "notes": ["Charges from +1 to −3 were calculated, in a supercell of 48 atoms whose images lie 11.5 Å apart. There, at one mean-value k-point, away from Γ, VASP relaxed 20 defect structures with PBEsol, and then, with r²SCAN+rVV10, the best at each charge that the defect held. A relaxation stops, often at its first step in the second functional, once it is predicted to gain under 4 meV more in the first or 8 meV in the second, and that gain is counted. One that runs out of steps may have up to 50 meV left. The size correction (after Kumagai and Oba) uses a static permittivity of 19 to 25 by axis.", "Where Zr has a partly filled d or f shell, its levels are less sure, since its structures and spins come from semilocal functionals, and a hybrid too can misplace such a shell.", "Each charge's spin was chosen at a k-point that splits degenerate levels, and in PBEsol unless another came close there, so a higher one may be the true one. Only the nearest neighbours are listed, so longer bonds may be left out.", "The remaining notes are on the crystal's structure and ground state.", "Dy is calculated as trivalent, with its 4f electrons held in the core, so their moment and levels are left out. Its PAW file is pslibrary's, regenerated with an added f projector that was set by agreement with VASP.", "The gap in r²SCAN+rVV10 is typically 20 to 30% too narrow, by our tests.", "The ground state's values with spin–orbit coupling are our DFT code's without it, plus the changes that VASP finds in r²SCAN, since our DFT code can't add it with our PAW files that hold 4f electrons in the core."], "values": {"host_band_gap_eV": 1.84, "stable_charges": [1, 0, -1], "transition_levels": [{"charges": "+1/0", "above_valence_band_eV": 1.09, "below_conduction_band_eV": 0.74}, {"charges": "0/-1", "above_valence_band_eV": 1.61, "below_conduction_band_eV": 0.23}]}, "structure": {"cell": {"a": 4.127, "c": 23.085}, "sites": [["Tl", "3a", 0, 0, 0], ["Dy", "3b", 0, 0, 0.5], ["Se", "6c", 0, 0, 0.2353]], "relaxed_in": "r²SCAN+rVV10", "starting_structure": "a calculated one from the Materials Project"}, "ground_state": {"method": "r²SCAN+rVV10", "program": "our DFT code", "energy_above_hull_meV_per_atom": 0, "magnetic_order_without_4f_moments": "none"}, "notes_on_the_results": {"notes": ["VASP then ran DD-RSH-CAM on five of the defect's structures and on the perfect cell, with the atoms held. Those are the states that were stable in r²SCAN or might become so, with any other spin that lay lowest in PBEsol but that neither of the two could hold, and the hybrid hasn't tested any other charge. The valence-band top is the perfect cell's highest level, moved by DD-RSH-CAM's own step from its k-point to the true top, and the gap of 1.8 eV is DD-RSH-CAM's by our DFT code. These values leave out spin–orbit coupling, which narrows the ground state's gap by 0.09 eV. The 4f electrons of Dy are held in the core, so any band edge, level or trapping that they would bring is left out. The step from the perfect cell's highest filled level to the valence-band top is 0.74 eV, by two DD-RSH-CAM runs in our DFT code on r²SCAN+rVV10's structures: the perfect supercell at its one k-point, and the crystal's own cell on a k-mesh. Having only one k-point shifts that level, usually downwards through the exact exchange, and counting the step from it cancels that error. DD-RSH-CAM's share of exact exchange falls from 100% at short range to 13% at long range, which is the inverse of the crystal's electronic permittivity, and is half way between at 0.4 Å.", "As the Fermi level rises through the gap, the defect's charge goes from +1 to 0, then −1. (+1/0) lies 1.09 eV above the valence-band top and 0.74 eV below the conduction-band bottom. (0/−1) lies 1.61 eV above the valence-band top and 0.23 eV below the conduction-band bottom.", "Counting from the valence-band top, the study from r²SCAN+rVV10's energies, in HSE06's gap of 1.7 eV, has (+1/0) at 0.99 eV; (0/−1) unsettled at 1.40 eV. That puts (+1/0) 0.71 eV below HSE06's conduction-band bottom. That study's energy at a charge of 0 isn't plain r²SCAN's, whose self-interaction tends to spread a carrier. The trapped electron's energy is taken from its orbital, as calculated in the same structure without that carrier.", "At a charge of +1, it has 6 Se at 2.73 Å, where Dy had 6 Se at 2.86 Å. At a charge of 0, with one unpaired electron and 80% of the atoms' spin on one Zr, it has 6 Se at 2.76 to 2.79 Å, where Dy had 6 Se at 2.86 Å. At a charge of −1, with two unpaired electrons and 66% of the atoms' spin on one Zr, it has 6 Se at 2.81 to 2.83 Å, where Dy had 6 Se at 2.86 Å.", "With self-interaction taken out, the study in r²SCAN traps an electron 0.71 eV from the conduction-band bottom, at a charge of 0. Methods can differ by half an eV or more on such a carrier, even on one structure."]}, "run_times": {"this_property": ["Our DFT code, r²SCAN DFPT permittivity and Born charges with their ground state (4 atoms, 196 k-points, 256-point k-mesh for the field's response in a reduced basis, 2,376-point k-mesh for the sum of the electric susceptibility): 4.0 min on 4 vCPUs (AMD EPYC).", "Our DFT code, RPA@r²SCAN dielectric matrix at one q-point with its ground state (4 atoms, 4 k-points, 1,019 empty bands, 150 eV screening cutoff): 10 s on 16 vCPUs (Intel Xeon).", "Our DFT code, DD-RSH-CAM single point (4 atoms, 196 k-points): 49 s on 16 vCPUs (Intel Xeon).", "Our DFT code, DD-RSH-CAM's screened stand-in single point with band energies (4 atoms, 196 k-points, bands at 3 k-points): 60 s on 16 vCPUs (Intel Xeon).", "Our DFT code, r²SCAN single point, 2 runs (4 atoms): 5 s (100 k-points) and 6 s (392 k-points) on 4 vCPUs (AMD EPYC).", "Our DFT code, r²SCAN single point with band energies, 4 runs (4 atoms): from 5 s (100 k-points, bands at 26 k-points) to 7 s (196 k-points, bands at 4 k-points) on 4 vCPUs, summing to 23 s.", "Our DFT code, HSE06 single point with band energies (4 atoms, 196 k-points, bands at 3 k-points): 51 s on 16 vCPUs (Intel Xeon).", "Our DFT code, r²SCAN DFPT Γ-point phonons, permittivity and Born charges with their ground state (4 atoms, 196 k-points, 256-point k-mesh for the field's response in a reduced basis, 2,376-point k-mesh for the sum of the electric susceptibility): 2.6 min on 16 vCPUs (Intel Xeon).", "pydefect, finite-size charge corrections, 32 runs: 2 to 4 s each on 4 vCPUs, summing to 74 s.", "Our DFT code, DD-RSH-CAM single point of the perfect supercell for the step to the valence-band top (48 atoms, 1 k-point): 84 s on 16 vCPUs (Intel Xeon).", "Our DFT code, DD-RSH-CAM single point with band edges for the step to the valence-band top (4 atoms, 196 k-points): 43 s on 16 vCPUs (Intel Xeon).", "Its runs, timed or not, include those on the perfect crystal, and the semilocal search for the defect's structures."]}}